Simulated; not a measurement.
{"reaction": "GeH3(OtBu) → GeH3 + OtBu", "what": "Loss of OtBu from (tert-butoxy)germane as a radical, in the gas", "ligands": {"OtBu": "tert-butoxo"}, "about": "Each species is calculated as one uncharged molecule in vacuum, in its lowest form found, whatever its form in a real solid, liquid or vapour. Molecules are chosen to fill series, and some have never been made.", "series": ["Loss of OtBu from MH3(OtBu) as a radical, in the gas", "Loss of X from GeH3X as a radical, in the gas", "Loss of OtBu from Ge(OtBu)Z3 as a radical, in the gas"], "method": {"program": "The DFT code, in Gaussian basis sets, with all electrons and scalar relativity (X2C).", "structures": "Shapes, conformers and spins were searched with the learned potential OrbMol-v2. The lowest few of each spin were then relaxed in PBE0-D3(BJ), which also gave the harmonic vibrations. That used x2c-TZVPPall on C and H, and the energies' basis on other atoms.", "energies": "Single points on those structures, each with a search for lower electronic states, in x2c-TZVPPall (quadruple zeta from K on) with added diffuse functions, and with no counterpoise correction. Open shells are unrestricted, and so is a singlet where that lowers it. Each species has the spin that is lowest in ωB97M-V, which is the main method. ωB97M(2) is a double hybrid.", "CCSD(T)": "On restricted Hartree–Fock orbitals, in x2c-TZVPPall, plus MP2's change on going to x2c-QZVPPall with added diffuse functions. Hf to Hg instead have cc-pwCVTZ-PP and cc-pwCVQZ-PP, with core potentials. The valence is correlated, with any shells just under it, and the rest is frozen. It isn't extrapolated to a complete basis.", "thermal_terms": "An ideal gas at 1 bar, of rigid rotors with PBE0-D3(BJ)'s unscaled harmonic vibrations. The entropy of modes under about 100 cm⁻¹ is damped by Grimme's formula. Only one conformer counts, so entropies and free energies of floppy molecules are rough. All the methods share these terms, and the spin–orbit shift.", "charges_and_bond_orders": "Intrinsic charges and spin populations come from the DFT code's own form of intrinsic atomic orbitals, and bond orders are Wiberg–Mayer indices in similar orbitals.", "spin_orbit_coupling": "Only degenerate radicals' first-order lowering is counted, from their PBE0 orbitals, or for a free atom from the DFT code's built-in PBE atom."}, "check_against_measurements": "This reaction counts as unchecked, as the check had too few cases like it. On 36 measured main-group bond enthalpies (nearly all to H, halogens or alkyls, and none of them to Ga or In), ωB97M-V is off by a mean of 10 kJ/mol (3.1%), and passes the marks that were set beforehand.", "check_of_the_search": "Of 139 random reactions that were searched again, with 2.5 times the effort and other random starts, 0 of 263 species and 2 of 32 saddles came out over 4 kJ/mol lower. The largest fall in a barrier was 41 kJ/mol (13%). The reaction enthalpies moved by a mean of 0.1 kJ/mol (0.04%). That leaves out 1 whose repeat hadn't ended.", "products_less_reactants": {"enthalpy_at_298_K_kJ_per_mol": {"ωB97M-V": 359.2, "PBE0-D3(BJ)": 345.6, "r²SCAN-D4": 338.3, "ωB97M(2)": 370.9, "CCSD(T)": 371.8}, "agreement": "The 5 values agree on its sign. They span 33 kJ/mol, or 9% of ωB97M-V's.", "its_parts_kJ_per_mol": {"ωB97M-V electronic energy": 373.5, "spin–orbit shift": -0.8, "PBE0-D3(BJ) zero-point energy": -18.0, "heating to 298 K": 4.5}, "PBE0-D3(BJ)_entropy_at_298_K_J_per_mol_K": 165, "ωB97M-V_Gibbs_energy_at_1_bar_kJ_per_mol": {"298 K": 310, "500 K": 276, "700 K": 242}, "D3(BJ)_dispersion's_part_of_PBE0's_value_kJ_per_mol": 10.7}, "the_broken_bond_in_PBE0-D3(BJ)": {"ligand": "OtBu", "distances_Å": {"Ge–O": 1.775}, "bond_order": 0.8, "relaxed_force_constant_N_per_m": 375, "ligand's_intrinsic_charge_e": -0.42, "ligand's_Bader_charge_e": -0.63, "electronic_energy_to_part_the_unrelaxed_fragments_kJ_per_mol": 365, "their_relaxation_afterwards_kJ_per_mol": {"the rest": 0, "the ligand": -6}}, "ceilings_on_the_rate": {"method": "A rough ceiling, as no path was searched: the equilibrium constant, times the rate at which the two products would rejoin if every collision of hard spheres 5 Å across did so, and at most kT/h. A barrier to rejoining, a change of spin or the need to line up makes the real rate lower, perhaps by powers of ten. It's the forward rate alone, in the high-pressure limit, so a small molecule at a reactor's pressure can be far slower, and a surface far faster. The rates aren't checked against measurements, and an error of 10 kJ/mol changes one 8-fold at 300 °C. The methods share their entropies, whose error can be tenfold too, and isn't in the spread.", "200 °C": {"log10_of_the_rate_per_s": {"ωB97M-V": -21.1, "PBE0-D3(BJ)": -19.6, "r²SCAN-D4": -18.8, "ωB97M(2)": -22.4, "CCSD(T)": -22.5}, "spread_across_methods_in_powers_of_ten": 3.7, "in_ωB97M-V": {"set_by": "the products' parting", "ΔH_kJ_per_mol": 359, "log10_of_the_prefactor_of_exp(−ΔH/RT)_per_s": 18.5}}, "300 °C": {"log10_of_the_rate_per_s": {"ωB97M-V": -14.2, "PBE0-D3(BJ)": -13.0, "r²SCAN-D4": -12.3, "ωB97M(2)": -15.3, "CCSD(T)": -15.4}, "spread_across_methods_in_powers_of_ten": 3.0, "in_ωB97M-V": {"set_by": "the products' parting", "ΔH_kJ_per_mol": 358, "log10_of_the_prefactor_of_exp(−ΔH/RT)_per_s": 18.4}}, "400 °C": {"log10_of_the_rate_per_s": {"ωB97M-V": -9.4, "PBE0-D3(BJ)": -8.3, "r²SCAN-D4": -7.8, "ωB97M(2)": -10.3, "CCSD(T)": -10.3}, "spread_across_methods_in_powers_of_ten": 2.6, "in_ωB97M-V": {"set_by": "the products' parting", "ΔH_kJ_per_mol": 357, "log10_of_the_prefactor_of_exp(−ΔH/RT)_per_s": 18.3}}}, "species": [{"species": "GeH3(OtBu)", "name": "(tert-butoxy)germane", "formula": "C4H12GeO", "spin": "singlet", "starts_relaxed": {"by the learned potential": 24, "by DFT, until clearly higher": 3}, "in_PBE0-D3(BJ)": {"bonds_to_the_centre": [{"ligand": "H", "count": 2, "distances_Å": {"Ge–H": 1.533}, "bond_order": 0.92, "relaxed_force_constant_N_per_m": 262, "ligand's_intrinsic_charge_e": -0.12}, {"ligand": "H", "count": 1, "distances_Å": {"Ge–H": 1.523}, "bond_order": 0.96, "relaxed_force_constant_N_per_m": 276, "ligand's_intrinsic_charge_e": -0.08}, {"ligand": "OtBu", "count": 1, "distances_Å": {"Ge–O": 1.775}, "bond_order": 0.8, "relaxed_force_constant_N_per_m": 375, "ligand's_intrinsic_charge_e": -0.42}], "angles_degrees": {"H–Ge–H": [110, 111], "H–Ge–O": [103, 110, 111]}, "centre's_charge_e": {"intrinsic": 0.73, "Bader": 1.68}, "dipole_moment_D": 1.14, "highest_filled_level_eV": -7.57, "orbital_gap_eV": 7.33, "zero_point_energy_kJ_per_mol": 391.7, "entropy_at_298_K_J_per_mol_K": 387, "strongest_harmonic_infrared_bands_[cm⁻¹,km/mol]": [[854, 207], [1003, 88], [1227, 121], [2132, 211], [2182, 109]], "atoms_Å": "Ge 0.000 0.000 0.000; H 1.185 -0.448 0.862; H -0.026 1.529 -0.084; H 0.055 -0.627 -1.387; C -1.552 0.826 2.631; C -1.880 -0.541 2.045; C -1.142 -1.638 2.801; C -3.379 -0.784 2.092; O -1.533 -0.600 0.661; H -1.891 0.891 3.666; H -2.041 1.615 2.058; H -0.474 1.012 2.629; H -1.438 -1.653 3.852; H -0.062 -1.485 2.758; H -1.370 -2.610 2.362; H -3.905 -0.004 1.540; H -3.615 -1.746 1.635; H -3.741 -0.789 3.122"}}, {"species": "GeH3", "name": "germanium trihydride", "formula": "H3Ge", "spin": "doublet", "⟨S²⟩_in_ωB97M-V": 0.751, "starts_relaxed": {"by the learned potential": 16, "by DFT, until clearly higher": 3}, "in_PBE0-D3(BJ)": {"bonds_to_the_centre": [{"ligand": "H", "count": 3, "distances_Å": {"Ge–H": 1.531}, "bond_order": 0.98, "relaxed_force_constant_N_per_m": 261, "ligand's_intrinsic_charge_e": -0.07}], "angles_degrees": {"H–Ge–H": [111]}, "centre's_charge_e": {"intrinsic": 0.21, "Bader": 0.98}, "centre's_intrinsic_spin_population": 0.97, "dipole_moment_D": 0.02, "highest_filled_level_eV": -6.28, "orbital_gap_eV": 3.5, "zero_point_energy_kJ_per_mol": 52.6, "entropy_at_298_K_J_per_mol_K": 230, "strongest_harmonic_infrared_bands_[cm⁻¹,km/mol]": [[697, 41], [858, 100], [2096, 14], [2142, 283]], "atoms_Å": "Ge 0.000 0.000 0.000; H -1.111 -0.764 -0.724; H 1.319 -0.076 -0.774; H -0.406 1.453 0.260"}}, {"species": "OtBu", "name": "tert-butoxyl radical", "formula": "C4H9O", "smiles": "CC(C)(C)[O]", "spin": "doublet", "⟨S²⟩_in_ωB97M-V": 0.754}], "run_times": ["search over shapes, conformers and spins, with the learned potential OrbMol-v2, 3 runs (4 to 18 atoms): 13 to 79 s each on 4 vCPUs (AMD EPYC, Intel Xeon).", "PBE0-D3(BJ) relaxations and vibrations, in the DFT code (18 atoms): 197 s on 8 vCPUs (AMD EPYC).", "single points in four functionals, with PBE0's charges and bond orders, in the DFT code (18 atoms): 97 s on 8 vCPUs (AMD EPYC).", "PBE0-D3(BJ) relaxations and vibrations, in the DFT code, 2 runs (4 to 14 atoms): 29 to 50 s each on 4 vCPUs (AMD EPYC).", "single points in four functionals, with PBE0's charges and bond orders, in the DFT code, 2 runs (4 to 14 atoms): 13 to 85 s each on 4 vCPUs (AMD EPYC).", "CCSD(T) in a triple-zeta basis, and MP2 in a quadruple-zeta one, in the DFT code, 2 runs (14 to 18 atoms): 158 to 254 s each on 16 vCPUs (AMD EPYC).", "CCSD(T) in a triple-zeta basis, and MP2 in a quadruple-zeta one, in the DFT code (4 atoms): 5 s on 4 vCPUs (AMD EPYC).", "PBE0-D3(BJ) single points of the two unrelaxed fragments, in the DFT code (14 atoms): 12 s on 4 vCPUs (AMD EPYC)."]}